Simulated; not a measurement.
{"formula": "BaPbGa4O8", "space_group": "Imm2", "property": "orbital make-up of the electronic states", "method": {"name": "r²SCAN, with Löwdin's projections of the states", "program": "our DFT code", "known_error": "In our tests on 61 crystals, our DFT code and VASP agreed within 0.05 eV on a centre and 1 point on a share nine times in ten, but another choice of orbitals often changes a share by 10 to 60% of itself, and typically moves a centre by 0.1 eV, or by 0.3 for an early metal's d and 0.7 for a metal's p."}, "notes": ["Our DFT code projects the states on free atoms' orbitals, made orthogonal by Löwdin's method, and our own script averages over energy, so counts and shares are approximate.", "A shell's centre is the mean energy of the middle 80% of its filled states, over all its element's atoms, and its marks are the means around their 10% and 90% points. Its count includes its share of the bonds, so a formally empty shell has one too.", "What a shell has below the lowest energy that is counted, as in the 2s bands of N, O and F, is left out, so its count can be short.", "Energies are from the valence-band top, and states are counted down to −12 eV, or −17 for Ba 5p, Pb 6s and Ga 4s. A shell may have gaps between its marks, so its centre is a mean and needn't be a level. Weight in a distant band can pull a mark far out, and the centre too.", "The shares of the highest filled and the lowest empty state are means over any states that are degenerate with them. Those within 0.3 eV can differ, since a flatter band nearby can outweigh that state.", "The rest of the states lies in shells that aren't named, such as most elements' outer s, or in no orbital, as between the atoms. Most metals' empty p shells aren't projected on, so their neighbours' counts and shares take in part of that weight.", "The empty d shell of Ba is projected on for the shares, and not for the counts.", "The d shell of Ba is wide enough to take in part of the neighbours' states, so its weight in the filled states can be too high.", "These states are calculated without spin–orbit coupling, which would split Ba 5p and Pb 6p.", "The remaining notes are on the crystal's structure and ground state.", "The gap in r²SCAN is typically 20 to 30% too narrow, by our tests.", "With spin–orbit coupling a gap in r²SCAN is usually too narrow, so it needn't be nearer the real one than the gap without."], "structure": {"cell": {"a": 8.497, "b": 9.425, "c": 5.189}, "sites": [["Ba", "2a", 0, 0, 0], ["Pb", "2b", 0, 0.5, 0.4359], ["Ga", "8e", 0.2069, 0.3359, 0.9584], ["O", "4c", 0.1969, 0, 0.5716], ["O", "4d", 0, 0.3347, 0.0667], ["O", "8e", 0.2217, 0.3296, 0.6047]], "relaxed_in": "r²SCAN", "starting_structure": "a calculated one, made by putting other elements into a structure from the Materials Project or the Crystallography Open Database and relaxing it with the learned potential PET-OMat"}, "values": {"filled_shells": {"Ba 5p": {"electrons_per_atom": 5.9, "centre_eV": -11.17, "lower_mark_eV": -11.3, "upper_mark_eV": -10.9}, "Pb 6s": {"electrons_per_atom": 1.8, "centre_eV": -5.12, "lower_mark_eV": -6.9, "upper_mark_eV": -0.1}, "Pb 6p": {"electrons_per_atom": 0.9, "centre_eV": -2.82, "lower_mark_eV": -4.5, "upper_mark_eV": -1.5}, "Ga 4s": {"electrons_per_atom": 0.5, "centre_eV": -5.76, "lower_mark_eV": -7.4, "upper_mark_eV": -3.8}, "Ga 4p": {"electrons_per_atom": 0.8, "centre_eV": -3.59, "lower_mark_eV": -5.9, "upper_mark_eV": -2.0}, "O 2p": {"electrons_per_atom": 5.0, "centre_eV": -2.4, "lower_mark_eV": -5.3, "upper_mark_eV": -1.0}}, "shares_within_0.3_eV_of_the_valence_band_top_percent": {"O 2p": 72, "Pb 6s": 21, "Ga 4p": 2, "Pb 6p": 1, "the rest": 4}, "shares_within_0.3_eV_of_the_conduction_band_bottom_percent": {"Ga 4s": 19, "Pb 6p": 19, "O 2p": 15, "Ga 4p": 7, "Ba 5d": 4, "Pb 6s": 3, "the rest": 32}, "shares_of_the_highest_filled_state_percent": {"O 2p": 72, "Pb 6s": 21, "Ga 4p": 2, "Pb 6p": 1, "Ba 5d": 1, "the rest": 3}, "shares_of_the_lowest_empty_state_percent": {"Ga 4s": 26, "O 2p": 13, "Pb 6p": 12, "Ga 4p": 5, "Pb 6s": 4, "Ba 5d": 1, "the rest": 39}}, "ground_state": {"method": "r²SCAN", "program": "our DFT code", "energy_above_hull_meV_per_atom": 20, "magnetic_order": "none"}, "notes_on_the_results": {"notes": ["The highest energy at which Ba 5p holds most of the states is −11.03 eV, and the next band begins 3.90 eV above that."]}, "run_times": {"this_property": ["Our DFT code, r²SCAN single point with density of states, 2 runs (14 atoms, 6×6×6 k-mesh, 12×12×12 k-mesh for the density of states): 50 to 58 s each on 16 vCPUs.", "Of these, the runs added for the analysis of the shells (methods run: r²SCAN) used 15 vCPU-minutes.", "Of these, the runs added for the analysis of the band edges (methods run: r²SCAN) used 13 vCPU-minutes.", "A calculation may also rest on runs that weren't added for it."]}}